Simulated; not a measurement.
{"formula": "Zr3Co8Zn", "space_group": "R3m", "property": "plasma frequency and Fermi velocity", "method": {"name": "r²SCAN", "program": "The DFT code and BoltzTraP2 26.3.1", "known_error": "In our tests on 28 metals, its plasma frequencies missed the measured ones by 13% in the median and were mostly too high, most of all in the magnets Fe and FeSn, at 1.7 and 2.6 times the measured."}, "notes": ["BoltzTraP2 interpolated the bands from 396 irreducible k-points. The sums over the Fermi surface are at 300 K, without spin–orbit coupling. The plasma frequency is Drude's, unscreened. All electrons are taken to have one mean free path λ, which isn't calculated. Correlations that make electrons heavier are left out.", "These are the figures of the magnetic order that is given, and can change much with that order.", "The remaining notes are on the crystal's structure and ground state.", "r²SCAN puts the magnetic metals Cr, Fe and Co too low in energy beside many of their compounds, so one that has been made can seem unstable, most of all where that element is among its competing phases.", "r²SCAN can give a metal moments that are too large, or that the real one lacks, and can choose the wrong order."], "values": {"plasma_frequency_eV": 2.75, "rms_fermi_velocity_1e5_m_per_s": 1.95, "resistivity_times_mean_free_path_1e-16_ohm_m2": 16.5, "lowest_plasma_frequency_eV": 2.67, "highest_plasma_frequency_eV": 2.79, "resistivity_times_mean_free_path_along_best_axis_1e-16_ohm_m2": 16.1, "resistivity_times_mean_free_path_along_worst_axis_1e-16_ohm_m2": 17.3, "spin_polarisation_of_current_percent": 64}, "structure": {"cell": {"a": 4.848, "c": 23.811}, "sites": [["Zr", "3a", 0, 0, 0], ["Zr", "3a", 0, 0, 0.1283], ["Zr", "3a", 0, 0, 0.5125], ["Co", "3a", 0, 0, 0.3176], ["Co", "3a", 0, 0, 0.8174], ["Co", "9b", 0.1664, 0.8336, 0.4002], ["Co", "9b", 0.1657, 0.8343, 0.9011], ["Zn", "3a", 0, 0, 0.6336]], "relaxed_in": "r²SCAN", "starting_structure": "a calculated one from the Open Quantum Materials Database"}, "ground_state": {"method": "r²SCAN", "program": "dft", "energy_above_hull_meV_per_atom": 29, "magnetic_order": "ferromagnetic"}, "notes_on_the_results": {"notes": ["The plasma frequency is 2.79 eV in the ab plane and 2.67 along c, with a root mean square of 2.75.", "The resistivity times λ is 16.1 × 10⁻¹⁶ Ω m² in the ab plane and 17.3 along c, with a harmonic mean of 16.5.", "The mean plasma frequency is 2.49 eV for the majority spin and 1.17 eV for the minority spin, which add in squares. In these sums the two spins have 0.26 and 0.77 states per eV and atom, with root-mean-square velocities of 3.48 and 0.96 × 10⁵ m/s. With one relaxation time, the current's spin polarisation is 64%, in favour of the majority spin."]}, "run_times": {"this_property": ["r²SCAN single point with band energies, 5 runs (12 atoms, 784 k-points, spin-polarised): from 39 s (bands at 58 k-points) to 1.7 min (bands at 320 k-points) on 16 vCPUs (AMD EPYC), summing to 5.9 min.", "BoltzTraP2, band interpolation and Boltzmann transport, 3 runs (12 atoms, 19 bands): from 7 s (58 irreducible k-points) to 8 s (396 irreducible k-points) on 4 vCPUs (AMD EPYC), summing to 22 s.", "Together these used 96 vCPU-minutes."]}}